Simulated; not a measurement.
{"material": "amorphous Si₅₀La₂₁Ti₁₉Al₁₀ oxide", "nominal_atomic_percent": {"Al": 3.51, "La": 7.38, "O": 64.85, "Si": 17.57, "Ti": 6.68}, "how_its_cells_were_made": "The learned potential PET-MAD-S 1.6 cooled 6 melts of about 100 atoms (starting temperature 3800 to 4300 K) at 84 to 95 K/ps, with its pressure corrected to DFT's, to 45% of their starting temperature, and then to 300 K in a few ps. VASP, in r²SCAN+rVV10 without spin, then relaxed each glass's atoms and volume at 0 K. Springs kept the hot anions from pairing. So fast a quench leaves more disorder than a real glass has, and the composition may really crystallise or unmix.", "cell": "Number 5 of 6. One cell's values scatter about the glass's.", "atoms_in_the_cell": {"Al": 3, "La": 7, "O": 65, "Si": 18, "Ti": 7}, "structure": {"method": "A learned potential's quench, last relaxed in r²SCAN+rVV10 by our DFT code.", "cubic_cell_side_angstrom": 11.345, "positions_angstrom": {"Al": [[3.56, 4.05, 6.96], [4.24, 10.82, 9.11], [4.24, 7.79, 8.83]], "La": [[9.13, 0.67, 5.54], [11.33, 6.44, 2.7], [4.42, 3.52, 0.52], [5.02, 6.04, 4.25], [6.89, 8.68, 7.17], [8.24, 5.36, 5.98], [1.27, 6.38, 6.29]], "O": [[3.2, 7.44, 4.7], [3.54, 2.35, 6.91], [3.44, 7.65, 7.25], [3.26, 4.68, 5.34], [5.22, 0.57, 5.86], [6.52, 6.81, 5.83], [2.01, 9.42, 5.91], [4.86, 2.04, 3.01], [5.49, 4.63, 10.28], [1.02, 9.69, 9.49], [9.63, 3.46, 2.27], [3.04, 0.95, 1.61], [2.22, 4.69, 7.97], [7.13, 2.31, 9.43], [0.65, 2.83, 8.92], [10.51, 5.63, 7.18], [11.21, 8.04, 7.78], [11.01, 2.74, 0.15], [7.45, 4.75, 8.46], [5.87, 10.43, 3.58], [10.16, 5.55, 0.76], [8.62, 7.29, 7.46], [7.02, 8.03, 3.3], [7.73, 1.66, 4.02], [6.89, 3.39, 1.66], [3.52, 11.28, 4.03], [10.66, 2.36, 6.33], [9.93, 6.69, 9.68], [8.15, 10.24, 2.48], [3.56, 4.74, 2.59], [2.39, 9.74, 0.67], [9.09, 6.25, 3.88], [3.02, 7.67, 10.06], [10.34, 10.79, 4.0], [5.04, 9.34, 8.81], [5.32, 0.84, 8.43], [7.76, 0.61, 7.38], [0.13, 7.97, 4.55], [8.47, 4.06, 10.79], [0.66, 5.21, 10.06], [5.7, 6.81, 8.78], [0.91, 3.9, 2.21], [5.06, 4.58, 7.57], [9.48, 3.03, 8.56], [7.24, 11.06, 9.79], [7.81, 9.78, 5.2], [0.47, 7.37, 0.18], [1.24, 10.4, 3.24], [10.93, 10.37, 6.42], [9.37, 9.82, 8.86], [2.71, 3.56, 10.41], [4.7, 9.41, 5.66], [9.34, 7.98, 2.03], [9.65, 0.42, 10.73], [8.59, 9.43, 11.34], [2.38, 2.28, 3.85], [6.58, 4.24, 4.46], [3.25, 11.19, 7.7], [10.63, 10.25, 1.46], [0.93, 5.25, 4.36], [1.29, 0.57, 11.09], [3.87, 0.1, 10.65], [7.55, 5.97, 1.76], [10.91, 0.75, 8.5], [11.29, 1.36, 2.38]], "Si": [[6.96, 0.9, 8.7], [11.09, 2.88, 1.78], [1.62, 4.1, 9.38], [8.21, 7.02, 2.77], [4.85, 10.78, 4.76], [3.34, 8.52, 5.88], [8.17, 3.55, 9.32], [10.93, 6.15, 10.83], [10.06, 6.91, 8.08], [4.23, 0.97, 7.11], [10.79, 2.29, 7.89], [9.19, 9.52, 1.48], [3.43, 1.28, 3.15], [2.67, 11.31, 0.36], [7.27, 9.63, 3.7], [8.74, 10.55, 10.17], [11.24, 11.13, 2.7], [5.85, 5.2, 8.83]], "Ti": [[8.43, 4.39, 1.2], [6.57, 2.77, 3.39], [11.21, 1.33, 10.39], [1.69, 8.6, 10.76], [11.07, 9.93, 8.15], [2.27, 4.1, 3.69], [0.51, 9.67, 4.85]]}}, "density": {"method": "The volume that VASP's r²SCAN+rVV10 gave after the learned potential's quench.", "known_error": "It was 4% from the measured density (root mean square) in 45 oxide glasses and dense films.", "g_per_cm3": 3.34}, "thermal_conductivity": {"method": "Calculated by the harmonic theory of Allen and Feldman, in r²SCAN+rVV10 without spin, by our plane-wave PAW DFT code. That relaxed the cell's atoms again at its volume, to 0.003 eV/Å, and found its force constants by perturbation theory, at 500 eV and Γ. They were interpolated to 4×4×4 wavevectors, with the long-ranged forces of the Born charges. A mode's diffusivity sums its couplings to the others by the heat flux, and we gave that sum's delta function a Gaussian's standard deviation of 1.3 meV, which is four spacings of the lower half of the modes. The modes have Bose–Einstein statistics, and the structure is frozen at every temperature. Anharmonicity, the long free paths of sound waves, any electrons' heat and a film's interfaces are left out.", "known_error": "It usually reads low, and it failed its check on films. For about 55 bulk oxide glasses at room temperature, it gave a median 0.8 of the measured value, and 0.65 to 1.1 for eight in ten. About a quarter of those were measured as diffusivities, which we multiplied by our own heat capacities. For 19 oxide and nitride films the median was 0.8 too, but that range was 0.5 to 1.6, and it predicted the changes between one laboratory's films no better than assuming none. In–Zn and In–Ga–Zn oxides read 0.45 to 0.75, and no oxide of Hf or Zr could be checked. Other temperatures are nearly unchecked, and the cold values can be much lower still, as Si₃N₄'s was at 100 K.", "cautions": ["Some of these results are doubtful; see the notes after them."], "at_300_k_w_per_m_k": 0.731, "along_x_y_and_z_at_300_k_w_per_m_k": [0.722, 0.729, 0.743], "by_temperature_w_per_m_k": {"100 K": 0.384, "150 K": 0.519, "200 K": 0.613, "250 K": 0.681, "300 K": 0.731, "400 K": 0.8, "500 K": 0.841, "600 K": 0.868}, "notes_on_the_results": {"cautions": ["In this cell, some interpolated modes away from Γ are imaginary, and are left out."]}}, "dielectric_response": {"method": "Perturbation theory in r²SCAN+rVV10 by our DFT code, on a shifted 2×2×2 mesh, with the ions' part from the harmonic modes at Γ. One soft mode can dominate that part in a cell.", "known_error": "These weren't themselves checked against measurements. In 356 oxide cells both constants were a median 2% above those of a method in VASP, whose static constant erred by about 25% against measured oxides. That one was 1.6 to 1.8 times too high for five of nine films with much La or Zr, and only 0.4 to 0.6 of the four highest measured constants, those of Nb₂O₅, SrTa₂O₆, LaLuO₃ and a bismuth borate.", "electronic_dielectric_constant": 2.95, "static_dielectric_constant": 14.1, "mean_born_charges_e": {"Al": 2.7, "La": 4.01, "O": -1.94, "Si": 3.39, "Ti": 4.08}}, "run_times": ["r²SCAN+rVV10 relaxation, perturbation theory with a field and Allen–Feldman sums in our DFT code (100 atoms): 619 s on 16 vCPUs (AMD EPYC)."]}